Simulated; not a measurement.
{"formula": "Ti6Nb2V", "space_group": "C2/m", "property": "orbital make-up of the electronic states", "method": {"name": "r²SCAN, with Löwdin's projections of the states", "program": "our DFT code", "known_error": "In our tests on 61 crystals, our DFT code and VASP agreed within 0.05 eV on a centre and 1 point on a share nine times in ten, but another choice of orbitals often changes a share by 10 to 60% of itself, and typically moves a centre by 0.1 eV, or by 0.3 for an early metal's d and 0.7 for a metal's p."}, "notes": ["Our DFT code projects the states on free atoms' orbitals, made orthogonal by Löwdin's method, and our own script averages over energy, so counts and shares are approximate.", "A shell's centre is the mean energy of the middle 80% of its filled states, over all its element's atoms, and its marks are the means around their 10% and 90% points. Its count includes its share of the bonds, so a formally empty shell has one too.", "Energies are from the Fermi level, and states are counted down to −17 eV. A shell may have gaps between its marks, so its centre is a mean and needn't be a level. Weight in a distant band can pull a mark far out, and the centre too.", "Densities of states are of both spins, and are converged to about 5%, except beside narrow peaks and in dips. Those at the Fermi level are averaged over about 0.1 eV, so beside a steep edge they take in its tail.", "The rest of the states lies in shells that aren't named, such as most elements' outer s, or in no orbital, as between the atoms. Most metals' empty p shells aren't projected on, so their neighbours' counts and shares take in part of that weight.", "The remaining notes are on the crystal's structure and ground state.", "r²SCAN can give a metal moments that are too large, or that the real one lacks, and can choose the wrong order."], "structure": {"cell": {"a": 13.55, "b": 4.602, "c": 10.666, "beta": 110.71}, "sites": [["Ti", "4i", 0.0026, 0, 0.2421], ["Ti", "4i", 0.2142, 0, 0.8042], ["Ti", "4i", 0.2203, 0, 0.2946], ["Ti", "4i", 0.333, 0, 0.0775], ["Ti", "4i", 0.3343, 0, 0.5825], ["Ti", "4i", 0.4336, 0, 0.8658], ["Nb", "4i", 0.11, 0, 0.5288], ["Nb", "4i", 0.4418, 0, 0.3572], ["V", "4i", 0.1086, 0, 0.0269]], "relaxed_in": "r²SCAN", "starting_structure": "a calculated one from the Alexandria database"}, "values": {"filled_shells": {"Ti 3d": {"electrons_per_atom": 2.9, "centre_eV": -1.18, "lower_mark_eV": -2.6, "upper_mark_eV": -0.3}, "Nb 4d": {"electrons_per_atom": 4.5, "centre_eV": -1.59, "lower_mark_eV": -3.0, "upper_mark_eV": -0.4}, "V 3d": {"electrons_per_atom": 3.9, "centre_eV": -1.38, "lower_mark_eV": -2.4, "upper_mark_eV": -0.5}}, "states_at_the_fermi_level_per_eV_per_atom": 1.2, "mean_states_per_eV_per_atom_in_ranges_from_the_fermi_level": {"−1.5 to 0 eV": 1.48, "−0.3 to 0 eV": 1.3, "0 to 0.3 eV": 1.27, "0 to 1.5 eV": 1.04}, "shares_at_the_fermi_level_percent": {"Ti 3d": 61, "Nb 4d": 18, "V 3d": 6, "the rest": 15}, "states_at_the_fermi_level_per_eV_per_atom_of_its_element": {"Ti 3d": 1.1, "Nb 4d": 0.98, "V 3d": 0.64}}, "ground_state": {"method": "r²SCAN", "program": "our DFT code", "energy_above_hull_meV_per_atom": 58, "magnetic_order": "antiferromagnetic"}, "notes_on_the_results": {"notes": ["Within 1.5 eV of the Fermi level the density of states, per eV and atom and averaged over about 0.1 eV, is highest (1.89) at −0.95 eV. It stays above half of that from −1.43 to +1.08 eV. Within 1.5 eV of the Fermi level it is lowest (0.43) at +1.40 eV.", "The remaining notes are on the crystal's structure and ground state.", "The crystal's relaxation began in space group P-1 with 18 atoms in the primitive cell, and ended within 0.03 Å of the higher symmetry of space group C2/m."]}, "run_times": {"this_property": ["Our DFT code, r²SCAN single point with density of states (36 atoms, 96 k-points, 525-point k-mesh for the density of states, spin-polarised): 29 min on 16 vCPUs (Intel Xeon)."]}}